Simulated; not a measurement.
{"formula": "BaSrAl", "space_group": "I4mm", "property": "Bader charges", "method": {"name": "r²SCAN, with Bader's analysis of the density", "program": "our DFT code", "known_error": "In our tests on over 100 crystals, our DFT code's and VASP's mean charges of an element differed by 0.01 e in the median, and by about 0.3 e at most, in perchlorates, where our DFT code's match a calculation with all the electrons."}, "notes": ["A Bader charge is not an oxidation state: in a salt it's usually smaller, and in an alloy it also counts how the atoms share the space.", "Our own script averages the atoms' charges, and gives any maximum of the density on a bond between two like atoms of a non-metal or metalloid to those atoms.", "Electrons between the atoms, as in an electride, count as an atom's unless the density has a maximum there."], "caution": "The crystal's structure or ground state is in some doubt; see the notes after the results.", "values": {"mean_charges_e": {"Ba": 0.84, "Sr": 1.01, "Al": -1.85}, "mean_basin_volumes_Å3": {"Ba": 40.1, "Sr": 31.9, "Al": 54.8}}, "structure": {"cell": {"a": 4.112, "c": 15.002}, "sites": [["Ba", "2a", 0, 0, 0], ["Sr", "2a", 0, 0, 0.256], ["Al", "2a", 0, 0, 0.6383]], "relaxed_in": "r²SCAN", "starting_structure": "a calculated one from the Alexandria database"}, "ground_state": {"method": "r²SCAN", "program": "our DFT code", "energy_above_hull_meV_per_atom": 78, "magnetic_order": "ferromagnetic", "kind_of_order_is_decided_in_this_method": false}, "notes_on_the_results": {"notes": ["The remaining notes are on the crystal's structure and ground state.", "The magnetic order is undecided, since no order with opposed spins was tried. DFT often gives a metal weak moments that the real one lacks, so this one's may not be real."]}, "run_times": {"this_property": ["Our DFT code, r²SCAN single point with Bader charges, 2 runs (3 atoms, 1,728 k-points, spin-polarised): 3.0 to 3.6 min each on 4 vCPUs (Intel Xeon)."]}}